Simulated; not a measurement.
{"formula": "Li(NH3)B3H8", "space_group": "Cc", "property": "band gap under pressure", "method": {"name": "r²SCAN+rVV10, from cells of slightly less and more volume with the shape and atoms relaxed, at 0 K", "program": "dft", "known_error": "In our tests of r²SCAN on nine mostly stiff crystals without moments, the gap's dE/d ln V was on average 1.0 eV from the measured one and its dE/dP 7 meV per GPa, though a soft crystal's error per GPa can be many times that."}, "notes": ["Its molecules, chains or layers are only weakly bound to one another, so the modulus, and any slope per GPa, is rough.", "The remaining notes are on the crystal's structure and ground state.", "The gap in r²SCAN+rVV10 is typically 20 to 30% too narrow, by our tests."], "caution": "Some of these results are doubtful; see the notes after them.", "values": {"gap_slope_with_pressure_meV_per_GPa": 6.4, "gap_slope_with_log_volume_eV": -0.07, "least_direct_gap_slope_with_log_volume_eV": -0.04, "hydrostatic_bulk_modulus_GPa": 10.2}, "structure": {"cell": {"a": 8.288, "b": 8.709, "c": 7.927, "beta": 109.76}, "sites": [["Li", "4a", 0, 0.1104, 0], ["B", "4a", 0.0521, 0.2383, 0.6235], ["B", "4a", 0.1317, 0.0704, 0.7589], ["B", "4a", 0.4072, 0.4011, 0.1602], ["N", "4a", 0.477, 0.1698, 0.5581], ["H", "4a", 0.065, 0.2408, 0.4767], ["H", "4a", 0.067, 0.3591, 0.6999], ["H", "4a", -0.0022, 0.3496, 0.1901], ["H", "4a", 0.1864, 0.0414, 0.2055], ["H", "4a", 0.1858, 0.0771, 0.9204], ["H", "4a", 0.2177, 0.1772, 0.7226], ["H", "4a", 0.332, 0.5063, 0.5473], ["H", "4a", 0.3339, 0.382, 0.2667], ["H", "4a", 0.3604, 0.1234, 0.4909], ["H", "4a", 0.3703, 0.2771, 0.0727], ["H", "4a", 0.5637, 0.1026, 0.528]], "relaxed_in": "r²SCAN+rVV10", "starting_structure": "a measured one from the Crystallography Open Database"}, "ground_state": {"method": "r²SCAN+rVV10", "program": "dft", "energy_above_hull_meV_per_atom": 78, "band_gap_eV": 6.54, "magnetic_order": "none"}, "notes_on_the_results": {"notes": ["With 2% less and more volume (steps of 0.02 in ln V), and the shape and atoms relaxed, the pressure changes by +0.22 and −0.19 GPa, which is a bulk modulus of 10.2 GPa. Each 1% of volume changes a by 0.42%, b by 0.28% and c by 0.30%, and the angles too.", "The r²SCAN+rVV10 gap changes by −1 meV when squeezed and by −3 meV when stretched, so dE/d ln V is −0.07 eV and dE/dP is 6.4 meV per GPa. The two sides differ, so that slope is rough.", "The least direct gap changes by −1 meV when squeezed and by −3 meV when stretched, so its dE/d ln V is −0.04 eV and its dE/dP is 4.1 meV per GPa. The two sides differ, so that slope is rough.", "A slope of under 1 eV in the volume is within the method's error, so even its sign is unsure.", "The remaining notes are on the crystal's structure and ground state.", "Its volume ends 11% smaller than in the measured structure from which it began. The calculation leaves out thermal and zero-point expansion."]}, "run_times": {"this_property": ["r²SCAN+rVV10 relaxation in a fixed cell, 9 runs (32 atoms, 144 k-points): from 12 s (1 step) to 30 s (8 steps) on 16 vCPUs (AMD EPYC), summing to 3.2 min.", "r²SCAN+rVV10 single point with band energies, 3 runs (32 atoms): from 8 s (45 k-points, bands at 58 k-points) to 11 s (32 k-points, bands at 58 k-points) on 16 vCPUs (AMD EPYC), summing to 28 s.", "Together these used 58 vCPU-minutes."]}}